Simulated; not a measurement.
{"material": "Si₀.₃₇₅Ge₀.₆₂₅/Ge on Si₀.₅Ge₀.₅(001)", "family": "junctions of silicon, germanium and tin", "design": {"substrate": "Si0.5Ge0.5", "face": "001", "first": "Si0.375Ge0.625", "second": "Ge"}, "junction": "Si₀.₃₇₅Ge₀.₆₂₅/Ge on Si₀.₅Ge₀.₅(001)", "substrate": "Si0.5Ge0.5", "face": "001", "method": "VASP. Each layer is strained to the substrate's lattice and relaxed in r²SCAN+rVV10. Its band edges are HSE06's, plus the shift that spin–orbit coupling gives the valence edge in r²SCAN. A superlattice of the two, relaxed in r²SCAN, lines them up. An alloy's conduction edge is the centre of its lowest unfolded valley. Its valence edge comes from the centre of its cell's three top levels, split again by the standard three-band formula, with its parents' calculated splitting under this strain and the cell's own strength of spin–orbit coupling.", "check_against_measurements": {"summary": "Against 19 measured junctions on (001), the barrier for holes missed by 0.10 eV on average, which passed narrowly. Most were measured by only one laboratory each, 17 have pure silicon as one side, and only three differ in tin, by up to 10%. The four barriers for electrons all join silicon to alloys with at most 35% germanium, so those in germanium-rich or tin alloys are unchecked, as are junctions of germanium with its tin alloys, the (110) face and the gaps.", "properties": {"barrier for holes": {"bar": "met", "least_change_taken_as_resolved": "0.2 eV"}, "barrier for electrons": {"bar": "missed, with only four measured junctions against the six needed, though those were 0.05 eV off on average", "least_change_taken_as_resolved": "0.2 eV"}}}, "limits": "The atoms are at rest and the interfaces abrupt. Each layer is taken as coherent and uniform, whether or not it could be grown so. This method's gaps are mostly too small, by up to about 0.3 eV in cubic III–V compounds, 0.5 in cubic II–VI ones and 0.9 in ZnO, so it can close a narrow gap that is really open. Against the centre of the top levels in cells of 256 atoms, in r²SCAN without spin–orbit coupling, an alloy's valence edge was mostly within 0.04 eV, but up to 0.12 too low in alloys of very unlike anions, whose highest, partly localised level lay up to 0.18 above it. The small cell also mixes the valleys, so the conduction edge can lie 0.3 eV above the cell's lowest level, and is then uncertain by about 0.1.", "definition": "A barrier is the step in energy that a carrier meets in passing from the first layer into the second, as the mean of the superlattice's two interfaces. For electrons it is the second layer's conduction edge less the first's, and for holes the first layer's valence edge less the second's.", "barriers_eV": {"HSE06": {"electrons": 0.136, "holes": -0.363}, "HSE06 with spin–orbit coupling": {"electrons": 0.136, "holes": -0.391}}, "alignment_as_calculated": "of type II, with electrons in the first layer and holes in the second, whose edges lie 0.55 eV apart, though its smaller barrier is near enough to zero for the method's error to change the type", "first_layer": {"material": "Si0.375Ge0.625", "cell": "one special quasirandom structure of 32 atoms", "unstrained_a_by_Vegards_law_A": 5.568, "mean_strain_in_plane_percent": -0.48, "strain_along_growth_axis_percent": 0.1, "mean_tensile_stress_in_plane_GPa": -0.6, "mean_bond_lengths_A": {"Ge–Ge": 2.434, "Si–Ge": 2.393, "Si–Si": 2.361}, "band_gap_eV": {"HSE06": 1.005, "HSE06 with spin–orbit coupling": 0.936}, "HSE06_valleys_above_conduction_edge_eV": {"Δ": [0.0, 0.0, 0.02], "X": [0.12, 0.11, 0.11], "L": [0.3, 0.26, 0.3, 0.31], "Γ": [1.15]}, "splitting_of_top_two_valence_bands_from_its_parents_under_this_strain_eV": 0.042, "small_cells_own_highest_level_above_the_valence_edge_eV": 0.0, "structure_before_relaxing": {"cell_A": [[7.836, 0.0, 0.0], [0.0, 7.836, 0.0], [0.0, 0.0, 11.187]], "symbols": ["Si", "Ge", "Ge", "Ge", "Ge", "Ge", "Si", "Ge", "Si", "Ge", "Si", "Ge", "Ge", "Ge", "Ge", "Ge", "Si", "Si", "Si", "Ge", "Ge", "Ge", "Ge", "Si", "Si", "Ge", "Ge", "Si", "Ge", "Si", "Ge", "Si"], "positions_A": [[0.0, 0.0, 0.699], [1.959, 0.0, 2.098], [1.959, 1.959, 3.496], [0.0, 1.959, 4.894], [0.0, 0.0, 6.293], [1.959, 0.0, 7.691], [1.959, 1.959, 9.089], [0.0, 1.959, 10.488], [0.0, 3.918, 0.699], [1.959, 3.918, 2.098], [1.959, 5.877, 3.496], [0.0, 5.877, 4.894], [0.0, 3.918, 6.293], [1.959, 3.918, 7.691], [1.959, 5.877, 9.089], [0.0, 5.877, 10.488], [3.918, 0.0, 0.699], [5.877, 0.0, 2.098], [5.877, 1.959, 3.496], [3.918, 1.959, 4.894], [3.918, 0.0, 6.293], [5.877, 0.0, 7.691], [5.877, 1.959, 9.089], [3.918, 1.959, 10.488], [3.918, 3.918, 0.699], [5.877, 3.918, 2.098], [5.877, 5.877, 3.496], [3.918, 5.877, 4.894], [3.918, 3.918, 6.293], [5.877, 3.918, 7.691], [5.877, 5.877, 9.089], [3.918, 5.877, 10.488]]}, "structure_after_relaxing": {"cell_A": [[7.836, 0.0, 0.0], [0.0, 7.836, 0.0], [0.0, 0.0, 11.148]], "symbols": ["Si", "Ge", "Ge", "Ge", "Ge", "Ge", "Si", "Ge", "Si", "Ge", "Si", "Ge", "Ge", "Ge", "Ge", "Ge", "Si", "Si", "Si", "Ge", "Ge", "Ge", "Ge", "Si", "Si", "Ge", "Ge", "Si", "Ge", "Si", "Ge", "Si"], "positions_A": [[-0.025, 0.001, 0.723], [1.97, -0.03, 2.063], [1.962, 1.964, 3.459], [-0.035, 1.96, 4.843], [0.005, 0.003, 6.277], [1.972, 0.028, 7.7], [1.99, 1.957, 9.104], [0.023, 1.959, 10.479], [0.003, 3.918, 0.708], [1.97, 3.95, 2.061], [1.988, 5.873, 3.48], [0.024, 5.875, 4.85], [-0.026, 3.915, 6.295], [1.971, 3.892, 7.699], [1.985, 5.881, 9.11], [-0.013, 5.878, 10.502], [3.943, 0.004, 0.677], [5.867, 0.024, 2.057], [5.872, 1.934, 3.431], [3.952, 1.959, 4.842], [3.913, -0.024, 6.24], [5.864, -0.008, 7.676], [5.846, 1.986, 9.075], [3.898, 1.96, 10.478], [3.915, 3.915, 0.662], [5.867, 3.892, 2.056], [5.848, 5.903, 3.454], [3.897, 5.875, 4.847], [3.944, 3.941, 6.258], [5.865, 3.925, 7.676], [5.849, 5.849, 9.081], [3.929, 5.877, 10.5]]}}, "second_layer": {"material": "Ge", "cell": "four atoms", "unstrained_a_by_Vegards_law_A": 5.65, "mean_strain_in_plane_percent": -1.93, "strain_along_growth_axis_percent": 1.45, "mean_tensile_stress_in_plane_GPa": -3.0, "mean_bond_lengths_A": {"Ge–Ge": 2.427}, "band_gap_eV": {"HSE06": 0.778, "HSE06 with spin–orbit coupling": 0.681}, "HSE06_valleys_above_conduction_edge_eV": {"L": [0.0, 0.0, 0.0, 0.0], "Δ": [0.03, 0.03, 0.36], "X": [0.25, 0.25, 0.54], "Γ": [0.27]}, "r2SCAN_splitting_of_top_two_valence_bands_eV": 0.123, "structure_before_relaxing": {"cell_A": [[3.918, 0.0, 0.0], [0.0, 3.918, 0.0], [0.0, 0.0, 5.754]], "symbols": ["Ge", "Ge", "Ge", "Ge"], "positions_A": [[0.0, 0.0, 0.719], [1.959, 0.0, 2.158], [1.959, 1.959, 3.597], [0.0, 1.959, 5.035]]}, "structure_after_relaxing": {"cell_A": [[3.918, 0.0, 0.0], [0.0, 3.918, 0.0], [0.0, 0.0, 5.732]], "symbols": ["Ge", "Ge", "Ge", "Ge"], "positions_A": [[0.0, -0.0, 0.716], [1.959, 0.0, 2.149], [1.959, 1.959, 3.582], [-0.0, 1.959, 5.015]]}}, "superlattice_before_relaxing": {"cell_A": [[7.836, 0.0, 0.0], [0.0, 7.836, 0.0], [0.0, 0.0, 33.917]], "symbols": ["Si", "Ge", "Ge", "Ge", "Ge", "Ge", "Si", "Ge", "Si", "Ge", "Si", "Ge", "Ge", "Ge", "Ge", "Ge", "Si", "Si", "Si", "Ge", "Ge", "Ge", "Ge", "Si", "Si", "Ge", "Ge", "Si", "Ge", "Si", "Ge", "Si", "Si", "Ge", "Ge", "Ge", "Si", "Ge", "Si", "Ge", "Si", "Si", "Si", "Ge", "Si", "Ge", "Ge", "Si", "Ge", "Ge", "Ge", "Ge", "Ge", "Ge", "Ge", "Ge", "Ge", "Ge", "Ge", "Ge", "Ge", "Ge", "Ge", "Ge", "Ge", "Ge", "Ge", "Ge", "Ge", "Ge", "Ge", "Ge", "Ge", "Ge", "Ge", "Ge", "Ge", "Ge", "Ge", "Ge", "Ge", "Ge", "Ge", "Ge", "Ge", "Ge", "Ge", "Ge", "Ge", "Ge", "Ge", "Ge", "Ge", "Ge", "Ge", "Ge"], "positions_A": [[7.812, 0.001, 0.723], [1.97, 7.806, 2.063], [1.962, 1.964, 3.459], [7.801, 1.96, 4.843], [0.005, 0.003, 6.277], [1.972, 0.028, 7.7], [1.99, 1.957, 9.104], [0.023, 1.959, 10.479], [0.003, 3.918, 0.708], [1.97, 3.95, 2.061], [1.988, 5.873, 3.48], [0.024, 5.875, 4.85], [7.81, 3.915, 6.295], [1.971, 3.892, 7.699], [1.985, 5.881, 9.11], [7.823, 5.878, 10.502], [3.943, 0.004, 0.677], [5.867, 0.024, 2.057], [5.872, 1.934, 3.431], [3.952, 1.959, 4.842], [3.913, 7.812, 6.24], [5.864, 7.828, 7.676], [5.846, 1.986, 9.075], [3.898, 1.96, 10.478], [3.915, 3.915, 0.662], [5.867, 3.892, 2.056], [5.848, 5.903, 3.454], [3.897, 5.875, 4.847], [3.944, 3.941, 6.258], [5.865, 3.925, 7.676], [5.849, 5.849, 9.081], [3.929, 5.877, 10.5], [7.812, 0.001, 11.871], [1.97, 7.806, 13.21], [1.962, 1.964, 14.606], [7.801, 1.96, 15.991], [0.003, 3.918, 11.856], [1.97, 3.95, 13.209], [1.988, 5.873, 14.628], [0.024, 5.875, 15.998], [3.943, 0.004, 11.825], [5.867, 0.024, 13.205], [5.872, 1.934, 14.579], [3.952, 1.959, 15.99], [3.915, 3.915, 11.809], [5.867, 3.892, 13.204], [5.848, 5.903, 14.601], [3.897, 5.875, 15.995], [0.0, 0.0, 17.438], [1.959, 0.0, 18.871], [1.959, 1.959, 20.304], [0.0, 1.959, 21.737], [0.0, 0.0, 23.17], [1.959, 0.0, 24.603], [1.959, 1.959, 26.036], [0.0, 1.959, 27.469], [0.0, 0.0, 28.902], [1.959, 0.0, 30.335], [1.959, 1.959, 31.768], [0.0, 1.959, 33.201], [0.0, 3.918, 17.438], [1.959, 3.918, 18.871], [1.959, 5.877, 20.304], [0.0, 5.877, 21.737], [0.0, 3.918, 23.17], [1.959, 3.918, 24.603], [1.959, 5.877, 26.036], [0.0, 5.877, 27.469], [0.0, 3.918, 28.902], [1.959, 3.918, 30.335], [1.959, 5.877, 31.768], [0.0, 5.877, 33.201], [3.918, 0.0, 17.438], [5.877, 0.0, 18.871], [5.877, 1.959, 20.304], [3.918, 1.959, 21.737], [3.918, 0.0, 23.17], [5.877, 0.0, 24.603], [5.877, 1.959, 26.036], [3.918, 1.959, 27.469], [3.918, 0.0, 28.902], [5.877, 0.0, 30.335], [5.877, 1.959, 31.768], [3.918, 1.959, 33.201], [3.918, 3.918, 17.438], [5.877, 3.918, 18.871], [5.877, 5.877, 20.304], [3.918, 5.877, 21.737], [3.918, 3.918, 23.17], [5.877, 3.918, 24.603], [5.877, 5.877, 26.036], [3.918, 5.877, 27.469], [3.918, 3.918, 28.902], [5.877, 3.918, 30.335], [5.877, 5.877, 31.768], [3.918, 5.877, 33.201]]}, "superlattice_after_relaxing": {"cell_A": [[7.836, 0.0, 0.0], [0.0, 7.836, 0.0], [0.0, 0.0, 33.917]], "symbols": ["Si", "Ge", "Ge", "Ge", "Ge", "Ge", "Si", "Ge", "Si", "Ge", "Si", "Ge", "Ge", "Ge", "Ge", "Ge", "Si", "Si", "Si", "Ge", "Ge", "Ge", "Ge", "Si", "Si", "Ge", "Ge", "Si", "Ge", "Si", "Ge", "Si", "Si", "Ge", "Ge", "Ge", "Si", "Ge", "Si", "Ge", "Si", "Si", "Si", "Ge", "Si", "Ge", "Ge", "Si", "Ge", "Ge", "Ge", "Ge", "Ge", "Ge", "Ge", "Ge", "Ge", "Ge", "Ge", "Ge", "Ge", "Ge", "Ge", "Ge", "Ge", "Ge", "Ge", "Ge", "Ge", "Ge", "Ge", "Ge", "Ge", "Ge", "Ge", "Ge", "Ge", "Ge", "Ge", "Ge", "Ge", "Ge", "Ge", "Ge", "Ge", "Ge", "Ge", "Ge", "Ge", "Ge", "Ge", "Ge", "Ge", "Ge", "Ge", "Ge"], "positions_A": [[7.814, -0.006, 0.701], [1.963, 7.805, 2.054], [1.959, 1.966, 3.448], [7.801, 1.96, 4.838], [0.006, 0.004, 6.274], [1.973, 0.028, 7.699], [1.989, 1.957, 9.104], [0.023, 1.96, 10.48], [0.0, 3.926, 0.674], [1.963, 3.951, 2.042], [1.985, 5.871, 3.471], [0.026, 5.875, 4.848], [7.81, 3.914, 6.293], [1.972, 3.891, 7.697], [1.985, 5.88, 9.111], [7.821, 5.877, 10.505], [3.943, -0.0, 0.691], [5.876, 0.018, 2.047], [5.877, 1.935, 3.417], [3.953, 1.96, 4.83], [3.912, 7.813, 6.233], [5.863, 7.828, 7.672], [5.846, 1.986, 9.073], [3.898, 1.96, 10.478], [3.92, 3.92, 0.665], [5.875, 3.899, 2.044], [5.852, 5.903, 3.452], [3.896, 5.875, 4.84], [3.944, 3.941, 6.252], [5.863, 3.925, 7.672], [5.848, 5.848, 9.08], [3.93, 5.876, 10.501], [7.81, 0.002, 11.873], [1.972, 7.805, 13.208], [1.965, 1.957, 14.612], [7.803, 1.953, 15.996], [0.003, 3.917, 11.862], [1.972, 3.95, 13.217], [1.993, 5.88, 14.633], [0.021, 5.881, 15.992], [3.944, 0.005, 11.824], [5.864, 0.025, 13.209], [5.869, 1.933, 14.59], [3.949, 1.953, 16.006], [3.915, 3.914, 11.812], [5.864, 3.89, 13.209], [5.843, 5.903, 14.605], [3.899, 5.882, 16.006], [-0.002, -0.002, 17.435], [1.962, 0.001, 18.859], [1.962, 1.96, 20.293], [-0.001, 1.96, 21.726], [0.001, 0.001, 23.165], [1.959, 0.001, 24.603], [1.959, 1.959, 26.039], [0.001, 1.96, 27.475], [0.0, 0.001, 28.91], [1.958, -0.0, 30.346], [1.956, 1.953, 31.786], [0.002, 1.955, 33.234], [-0.007, 3.919, 17.425], [1.962, 3.916, 18.85], [1.959, 5.875, 20.292], [0.002, 5.876, 21.733], [0.0, 3.916, 23.166], [1.959, 3.917, 24.603], [1.959, 5.877, 26.038], [0.0, 5.877, 27.475], [0.002, 3.918, 28.913], [1.958, 3.919, 30.355], [1.958, 5.884, 31.791], [-0.009, 5.883, 33.222], [3.918, -0.027, 17.42], [5.873, -0.011, 18.862], [5.873, 1.959, 20.288], [3.919, 1.96, 21.731], [3.917, 0.0, 23.167], [5.877, -0.0, 24.603], [5.877, 1.96, 26.039], [3.917, 1.96, 27.475], [3.918, 0.001, 28.911], [5.878, 0.003, 30.345], [5.881, 1.959, 31.787], [3.917, 1.954, 33.223], [3.924, 3.944, 17.41], [5.873, 3.928, 18.86], [5.877, 5.876, 20.304], [3.916, 5.876, 21.733], [3.918, 3.917, 23.168], [5.877, 3.918, 24.603], [5.877, 5.877, 26.039], [3.918, 5.877, 27.476], [3.917, 3.917, 28.914], [5.878, 3.916, 30.347], [5.879, 5.878, 31.774], [3.929, 5.883, 33.22]]}, "run_times": ["r²SCAN+rVV10 relaxation of a strained layer in VASP, 2 runs (4 to 32 atoms): 169 to 1,374 s each on 16 vCPUs (AMD EPYC, Intel Xeon).", "r²SCAN and HSE06 levels of a strained layer in VASP, 2 runs (4 to 32 atoms): 235 to 2,267 s each on 16 vCPUs (AMD EPYC).", "r²SCAN levels of a strained layer, without and with spin–orbit coupling, in VASP, 2 runs (4 to 32 atoms): 37 to 756 s each on 16 vCPUs (AMD EPYC).", "r²SCAN relaxation of the superlattice in VASP (96 atoms): 940 s on 60 vCPUs (AMD EPYC)."]}